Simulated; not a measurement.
{"formula": "Ba3MgTiWO9", "space_group": "P6_3mc", "property": "dielectric response", "method": {"name": "r²SCAN perturbation theory, at 0 K", "program": "dft", "known_error": "In our tests against measurements, in r²SCAN, electronic permittivities under 5, in transition metals' compounds, were typically 10% off (4 crystals), and static ones from 20 to 40 were 16% off (20, mostly measured at room temperature)."}, "notes": ["The indices and the reflectance, at normal incidence, hold well below the gap and above the vibrations, and the polarisability is by Clausius and Mossotti's relation. A single permittivity is a mean over directions, and the single index and the reflectance follow from the mean electronic permittivity. The principal indices are listed lowest first, and the birefringence is their spread.", "Tensors have x along a and y in the plane of a and b, and a Born tensor is that of the atom at its site's listed position, with a row for each direction of the field. An element's sites are numbered in the structure's order.", "The listed frequencies are harmonic, at Γ and transverse, with each degenerate set given once. Stability away from Γ wasn't calculated.", "The static permittivity is for a cell that keeps its shape, so it leaves out any part from a piezoelectric strain.", "The values leave out spin–orbit coupling.", "The remaining notes are on the crystal's structure and ground state.", "In a wide-gap oxide of Ti, V, Nb, Ta, Mo or W, the gap in r²SCAN is typically 0 to 15% below the measured edge of absorption, by our tests."], "structure": {"cell": {"a": 5.801, "c": 14.18}, "sites": [["Ba", "2a", 0, 0, 0], ["Ba", "2b", "1/3", "2/3", 0.146], ["Ba", "2b", "1/3", "2/3", 0.8379], ["Mg", "2a", 0, 0, 0.243], ["Ti", "2b", "1/3", "2/3", 0.6019], ["W", "2b", "1/3", "2/3", 0.4003], ["O", "6c", 0.1711, 0.8289, 0.6611], ["O", "6c", 0.1737, 0.8263, 0.331], ["O", "6c", 0.4825, 0.5175, 0.4907]], "relaxed_in": "r²SCAN", "starting_structure": "a calculated one from the Materials Project"}, "values": {"static_permittivity": 20.4, "electronic_permittivity": 4.14, "ionic_permittivity": 16.3, "refractive_index": 2.03, "principal_refractive_indices": [2.03, 2.03, 2.044], "birefringence": 0.014, "reflectance_below_the_gap": 0.116, "electronic_polarisability_Å3_per_formula_unit": 25.2, "static_permittivity_tensor": [[19.4, 0, 0], [0, 19.4, 0], [0, 0, 22.6]], "electronic_permittivity_tensor": [[4.12, 0, 0], [0, 4.12, 0], [0, 0, 4.18]], "born_charges_e": [{"site": "Ba1", "mean": 2.73, "tensor": [[3.07, 0, 0], [0, 3.07, 0], [0, 0, 2.05]]}, {"site": "Ba2", "mean": 2.93, "tensor": [[2.9, 0, 0], [0, 2.9, 0], [0, 0, 3.0]]}, {"site": "Ba3", "mean": 2.82, "tensor": [[2.83, 0, 0], [0, 2.83, 0], [0, 0, 2.8]]}, {"site": "Mg", "mean": 2.9, "tensor": [[2.88, 0, 0], [0, 2.88, 0], [0, 0, 2.93]]}, {"site": "Ti", "mean": 3.89, "tensor": [[3.71, 0, 0], [0, 3.71, 0], [0, 0, 4.25]]}, {"site": "W", "mean": 6.17, "tensor": [[5.9, 0, 0], [0, 5.9, 0], [0, 0, 6.69]]}, {"site": "O1", "mean": -2.37, "tensor": [[-2.74, 0.55, 0.45], [0.55, -2.11, -0.26], [0.58, -0.33, -2.25]]}, {"site": "O2", "mean": -2.37, "tensor": [[-2.73, 0.57, -0.68], [0.57, -2.07, 0.39], [-0.91, 0.53, -2.32]]}, {"site": "O3", "mean": -2.4, "tensor": [[-2.57, 0.53, -0.44], [0.53, -1.97, 0.25], [-0.31, 0.18, -2.67]]}], "infrared_active_frequencies_cm-1": [76, 89, 99, 109, 111, 115, 128, 171, 222, 266, 304, 304, 322, 355, 359, 366, 437, 442, 498, 521, 616, 629, 666, 767, 825], "permittivity_that_each_adds": [0.19, 1.22, 0.69, 0.05, 1.27, 0.34, 5.55, 0.36, 0.01, 0.6, 1.83, 1.96, 0.39, 0.21, 0.08, 0.49, 0.02, 0.0, 0.11, 0.13, 0.07, 0.15, 0.55, 0.03, 0.0], "other_optical_frequencies_cm-1": [52, 62, 79, 102, 107, 110, 113, 128, 135, 142, 147, 158, 166, 203, 215, 220, 234, 240, 302, 321, 338, 364, 373, 419, 443, 460, 525, 541, 613, 666, 688, 795, 821], "highest_polar_longitudinal_frequency_cm-1": 826}, "measured": ["Measured on Ba3MgWTiO9 (phase not stated): static permittivity 15.4 (ceramic, at microwave frequency)."], "ground_state": {"method": "r²SCAN", "program": "dft", "energy_above_hull_meV_per_atom": 10, "magnetic_order": "none"}, "notes_on_the_results": {"notes": ["Of the 16.3 that the ions add to the mean permittivity, 5.55 comes from the vibration at 128 cm⁻¹ (kinetic energy 53% Ba, 24% O and 20% W), 1.96 from that at 304 cm⁻¹ (60% Mg and 31% O) and 1.83 from that at 304 cm⁻¹ (51% O and 40% Mg). The lowest vibration that adds 0.1 or more is at 76 cm⁻¹ (50% Ba, 28% O and 16% W), and adds 0.19. The polar vibrations' mean frequency, weighted by what each adds and taken over inverse squares, is 143 cm⁻¹.", "The lowest optical vibration's kinetic energy is 49% Ba, 36% W and 14% O, and the highest one's 96% O."]}, "run_times": {"this_property": ["r²SCAN DFPT Γ-point phonons, permittivity and Born charges with their ground state (30 atoms, 32 k-points, further k-points of its own for the field's response): 2.8 min on 16 vCPUs (Intel Xeon)."]}}